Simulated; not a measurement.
{"formula": "V3SIBr6", "space_group": "Cm", "property": "Bader charges", "method": {"name": "r²SCAN+U+rVV10 (U = 1 eV on V), with Bader's analysis of the density", "program": "our DFT code", "known_error": "In our tests on over 100 crystals, our DFT code's and VASP's mean charges of an element differed by 0.01 e in the median, and by about 0.3 e at most, in perchlorates, where our DFT code's match a calculation with all the electrons."}, "notes": ["A Bader charge is not an oxidation state: in a salt it's usually smaller, and in an alloy it also counts how the atoms share the space.", "Our own script averages the atoms' charges, and gives any maximum of the density on a bond between two like atoms of a non-metal or metalloid to those atoms.", "The values leave out spin–orbit coupling.", "The remaining notes are on the crystal's structure and ground state.", "In our tests on five chlorides and bromides, the gap in r²SCAN with a U was up to 1.5 eV too narrow.", "r²SCAN+U+rVV10 can choose the wrong magnetic order, or give one to a crystal that really has none.", "With a U, an order of the d orbitals can distort a crystal far more than it really does."], "caution": "The crystal's structure or ground state is in some doubt; see the notes after the results.", "values": {"mean_charges_e": {"V": 1.58, "S": -0.93, "I": -0.45, "Br": -0.56}, "mean_basin_volumes_Å3": {"V": 10.4, "S": 28.7, "I": 36.6, "Br": 32.8}}, "structure": {"cell": {"a": 13.011, "b": 7.313, "c": 6.175, "beta": 90.67}, "sites": [["V", "2a", 0, 0, 0], ["V", "4b", 0.2417, 0.2313, 0.9934], ["S", "2a", 0.16, 0, 0.7942], ["I", "2a", 0.8279, 0, 0.2737], ["Br", "2a", 0.3247, 0, 0.2477], ["Br", "2a", 0.6649, 0, 0.7781], ["Br", "4b", 0.0813, 0.2417, 0.2377], ["Br", "4b", 0.4109, 0.2528, 0.7781]], "relaxed_in": "r²SCAN+U+rVV10 (U = 1 eV on V)", "starting_structure": "a calculated one, made by putting other elements into a structure from the Materials Project or the Crystallography Open Database and relaxing it with the learned potential PET-OMat"}, "ground_state": {"method": "r²SCAN+U+rVV10", "program": "our DFT code", "energy_above_hull_meV_per_atom": 42, "magnetic_order": "ferromagnetic", "kind_of_order_is_decided_in_this_method": false}, "notes_on_the_results": {"notes": ["The remaining notes are on the crystal's structure and ground state.", "The crystal's relaxation began in space group P3m1 with 11 atoms in the primitive cell, and didn't keep that symmetry.", "The magnetic order is undecided, since an order that lay near or below parallel spins in rougher runs has no final run on this structure."]}, "run_times": {"this_property": ["Our DFT code, r²SCAN+U+rVV10 single point with Bader charges (22 atoms, 72 k-points, spin-polarised): 4.2 min on 16 vCPUs (Intel Xeon)."]}}